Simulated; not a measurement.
{"formula": "Ba2SrSbO6", "space_group": "Fm-3m", "property": "optical response and colour of a metal", "method": {"name": "r²SCAN", "program": "dft", "known_error": "In our tests on 21 metals, its reflectance near 633 nm missed the measured one by 4 percentage points in the median, but by 19 to 28 in copper, TiN and AuAl₂, and in an earlier test by 38 in VN."}, "notes": ["The spectrum is that of independent particles, without local fields or spin–orbit coupling. The free electrons' damping isn't calculated, but taken as 0.1 eV. The transitions between bands are smeared by 0.1 eV, and their lifetimes, which would smooth peaks and dips, are left out.", "A reflectance is a flat surface's at normal incidence, and the colour is that of its mirror reflection in daylight. They and ε are means over polarisations. The film is free-standing and has that mean ε, and the sunlight is AM1.5G. The sphere is far smaller than the wavelength, and a value for a range is a mean over photon energy.", "These are the figures of the magnetic order that is given, and can change much with that order. The plasma energy and colour can be far off if the moments are false.", "The lowest plasmon is taken as the first energy at which ε₁ rises through zero with an ε₂ under 2, or under 5 if that zero is sharp. The strongest peak of energy loss can lie far higher.", "The remaining notes are on the crystal's structure and ground state.", "r²SCAN can give a metal moments that are too large, or that the real one lacks, and can choose the wrong order."], "caution": "The crystal's structure or ground state is in some doubt; see the notes after the results.", "structure": {"cell": {"a": 8.698}, "sites": [["Ba", "8c", 0.25, 0.25, 0.25], ["Sr", "4a", 0, 0, 0], ["Sb", "4b", 0.5, 0.5, 0.5], ["O", "24e", 0.2731, 0, 0]], "relaxed_in": "r²SCAN", "starting_structure": "a calculated one from the Open Quantum Materials Database"}, "values": {"unscreened_plasma_energy_of_free_electrons_eV": 1.47, "lowest_plasmon_eV": 1.05, "interband_onset_eV": null, "width_of_clear_window_above_plasmon_eV": 0.0, "reflectance_percent": {"450 nm": 8, "550 nm": 7, "633 nm": 5, "650 nm": 6}, "permittivity_at_633_nm": {"ε1": 2.5, "ε2": 0.33}, "interband_ε2": {"0.5 eV": 5.4, "0.75 eV": 2.8, "1 eV": 1.4, "1.25 eV": 0.49, "1.5 eV": 0.04, "2 eV": 0.24, "3 eV": 0.0, "5 eV": 0.0}, "colour_CIELAB": {"L*": 31, "a*": -1, "b*": -7, "C*": 7}, "sunlight_absorbed_by_an_opaque_piece_percent": 88, "daylight_through_a_10_nm_film_percent": 98, "absorption_of_a_small_sphere_in_water_um2_per_um3": {"400 to 700 nm": 0.55, "700 to 1350 nm": 4.9}, "mean_interband_ε2_from_800_to_2500_nm": 1.9}, "ground_state": {"method": "r²SCAN", "program": "dft", "energy_above_hull_meV_per_atom": 61, "magnetic_order": "ferromagnetic"}, "notes_on_the_results": {"notes": ["With the transitions between bands, the lowest plasmon lies at 1.05 eV, where the mean ε₁ rises through zero and ε₂, with the free electrons' part, is 1.5.", "Up to 8 eV, the mean ε₂ of the transitions between bands has local peaks of 5.8 at 0.6 eV, 0.35 at 1.9 eV, 0.80 at 3.6 eV and 6.4 at 7.1 eV. It is already over 1 at 0.3 eV, the lowest energy that is looked at, so no onset is given. But it falls under 1 higher up. Counting only energies below 5 eV, it stays there longest from 1.15 eV, and that stretch ends at 6.07 eV. It is over 1 at the plasmon, so no clear window, in which it would stay under 1, opens there.", "Between 0.5 and 5 eV, a small sphere of it in water absorbs with its most prominent peak at 0.79 eV, where its cross-section for each volume is 23 μm² per μm³ and ε is −2.0 + 2.8i. The sphere's plasmon needs ε₁ near −3.5 and a small ε₂.", "The remaining notes are on the crystal's structure and ground state.", "The crystal's carriers and moments are those of holes in its anions' p bands. A functional without exact exchange spreads such holes too far, and so can a hybrid on the same symmetric structure. A real crystal would probably trap them, on single anions or in bonds between two, and not be a magnetic metal."]}, "run_times": {"this_property": ["r²SCAN single point with independent-particle optics (10 atoms, 8×8×8 k-mesh, 106 bands, k·p interpolation between the k-points, spin-polarised): 67 s on 4 vCPUs (Intel Xeon)."]}}